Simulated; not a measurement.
{"formula": "W2MoTe6", "space_group": "P-6m2", "property": "Pockels effect", "method": {"name": "r²SCAN perturbation theory for χ⁽²⁾, the Raman tensors and the Born charges, and r²SCAN+rVV10 finite displacements for the vibrations at Γ, in a clamped cell at 0 K and at low optical frequency", "program": "The DFT code, with our own scripts for combining those by Veithen, Gonze and Ghosez's formula", "known_error": "In our tests on three crystals whose gaps in r²SCAN are under 1.5 eV, CdSe's r was 0.9 times the measured one, GaAs's 1.4 times, and CuCl's had the wrong sign."}, "notes": ["r is in Voigt's notation, with x along a and z along c. Symmetry gives the entries that aren't listed, and all change sign in the inverted crystal.", "Each largest value is over all polarisations of the light and directions of the field. The field's sense, which isn't given, is the one that makes r positive, and its parts' signs follow that.", "A field E changes the refractive index n by −n³rE/2.", "The values leave out spin–orbit coupling.", "The remaining notes are on the crystal's structure and ground state.", "Without spin–orbit coupling, a narrow gap in r²SCAN+rVV10 of a compound of Sb, Te, Hg or Tl can be too wide as well as too narrow.", "With spin–orbit coupling a gap in r²SCAN+rVV10 is usually too narrow, so it needn't be nearer the real one than the gap without."], "caution": "Some of these results are doubtful; see the notes after them.", "values": {"largest_r_pm_per_V": 0.31, "largest_n3r_pm_per_V": 22.5, "largest_n3r_over_the_permittivity_along_the_field_pm_per_V": 1.26, "of_the_largest_r": {"light_polarised": "along a", "field": "at θ = 90° from z and φ = 90° from x", "electrons_part_pm_per_V": 0.29, "ions_part_pm_per_V": 0.03, "clamped_permittivity_along_the_field": 18.5, "vibrations_that_give_most": [{"frequency_cm-1": 200, "part_pm_per_V": 0.06, "kinetic_energy": "58% on W and 42% on Te"}, {"frequency_cm-1": 238, "part_pm_per_V": -0.03, "kinetic_energy": "73% on Mo and 27% on Te"}]}, "of_the_largest_n3r_over_the_permittivity": {"light_polarised": "along a", "field": "at θ = 51° from z and φ = 90° from x", "refractive_index": 4.167, "r_pm_per_V": 0.24, "electrons_part_pm_per_V": 0.22, "ions_part_pm_per_V": 0.02, "clamped_permittivity_along_the_field": 13.8, "vibrations_that_give_most": [{"frequency_cm-1": 200, "part_pm_per_V": 0.05, "kinetic_energy": "58% on W and 42% on Te"}, {"frequency_cm-1": 238, "part_pm_per_V": -0.03, "kinetic_energy": "73% on Mo and 27% on Te"}]}, "r_pm_per_V": {"r22": 0.31}, "electrons_parts_pm_per_V": {"r22": 0.29}, "ions_parts_pm_per_V": {"r22": 0.03}, "refractive_indices_for_light_polarised": {"across c": 4.167, "along c": 2.608}}, "structure": {"cell": {"a": 3.539, "c": 22.045}, "sites": [["W", "2g", 0, 0, 0.3221], ["Mo", "1c", "1/3", "2/3", 0], ["Te", "2g", 0, 0, 0.0815], ["Te", "2h", "1/3", "2/3", 0.2404], ["Te", "2h", "1/3", "2/3", 0.4037]], "relaxed_in": "r²SCAN+rVV10", "starting_structure": "a calculated one from the Alexandria database"}, "ground_state": {"method": "r²SCAN+rVV10", "program": "dft", "energy_above_hull_meV_per_atom": 32, "magnetic_order": "none"}, "notes_on_the_results": {"notes": ["The electrons' response keeps r²SCAN's own gap, which is about 1.0 eV on its k-mesh, though a mesh can miss the band edges. The cell is clamped, as above its acoustic resonances, so the part that a piezoelectric strain adds is left out.", "The product n³r is largest for about the same light and field as r.", "The k-points, the basis and the real-space grids leave an error of up to about 6% of the largest entry of χ⁽²⁾ or of the Raman tensors. That is the program's own bound, whose part from the k-points was 2 to 25 times the true error in our tests.", "The remaining notes are on the crystal's structure and ground state.", "In a separate calculation of its elastic constants at 0 K, a strain lowered the structure's energy, so it came out mechanically unstable. These values are for it undistorted."]}, "run_times": {"this_property": ["r²SCAN DFPT Raman tensors and χ⁽²⁾ with their ground state, 2 runs (9 atoms): 19 min (49 k-points, 288-point k-mesh for the field's response in a reduced basis) and 1.8 h (162 k-points, 1,600-point k-mesh for the field's response in a reduced basis) on 16 vCPUs (AMD EPYC).", "r²SCAN+rVV10 finite-difference Γ-point phonons with their ground state (9 atoms, 162 k-points): 3.5 min on 16 vCPUs (AMD EPYC).", "r²SCAN DFPT permittivity and Born charges with their ground state (9 atoms, 162 k-points, 1,600-point k-mesh for the field's response in a reduced basis): 5.9 min on 16 vCPUs (AMD EPYC).", "Together these used 36 vCPU-hours."]}}